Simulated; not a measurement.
{"formula": "MnPd4Au4", "space_group": "I4/mmm", "property": "magnetic ground state among collinear orders", "method": {"name": "r²SCAN", "program": "dft", "known_error": "On metals of V to Ni other than oxides and halides in our tests, it told rightly whether a magnet has a net moment or is an antiferromagnet in 82 of 96, made strong magnets' net moments 14% too large on average, and gave moments to 13 of 22 that have no magnetic order. Its competing phases and elements may have used any of our builds. Put on one zero, their energies agreed within 0.13 meV per atom in nine of ten, but about one magnetic run in fifty ended in another state."}, "notes": ["The moments are spins alone, and a site's is that within a sphere whose radius is about 0.4 of its atom's shortest bond.", "The values with spin–orbit coupling rest on a further run, with no atom moved and the spins started along c. All the others leave it out.", "Moments that are too large can reverse the polarisation's sign, as they do in iron.", "In our tests r²SCAN made most magnetic metals' net moments too large, a few by over half. A weak moment can be several times too large, and even a large one may not be real."], "caution": "Some of these results are doubtful; see the notes after them.", "values": {"magnetic_order": "ferromagnetic", "kind_of_order_is_decided_in_this_method": true, "net_moment_μB_per_formula_unit": 4.59, "magnetisation_T": 0.37, "site_moments_μB": {"Mn": 4.26, "Pd": 0.06}, "spin_polarisation_at_fermi_level_percent": -12, "with_spin_orbit": {"sizes_of_spin_moments_μB": {"Mn": 4.28}, "net_spin_moment_μB_per_formula_unit": 4.91}, "without_it_on_the_same_k_points": {"sizes_of_spin_moments_μB": {"Mn": 4.29}, "net_spin_moment_μB_per_formula_unit": 4.96}, "list_of_orders": [{"order": "parallel spins", "energy_meV_per_magnetic_atom": 0}, {"order": "spins opposed in all of the Mn–Mn pairs at 3.96 Å and half at 6.35 Å", "energy_meV_per_magnetic_atom": 17.5}, {"order": "spins opposed in half of the Mn–Mn pairs at 3.96 Å and 1/4 at 6.35 Å", "energy_meV_per_magnetic_atom": 19.9}, {"order": "spins opposed in none of the Mn–Mn pairs at 3.96 Å and half at 6.35 Å", "energy_meV_per_magnetic_atom": 22}]}, "structure": {"cell": {"a": 8.529, "c": 3.963}, "sites": [["Mn", "2a", 0, 0, 0], ["Pd", "8h", 0.3366, 0.3366, 0], ["Au", "8i", 0.3268, 0, 0]], "relaxed_in": "r²SCAN", "starting_structure": "a calculated one from the Alexandria database"}, "ground_state": {"method": "r²SCAN", "program": "dft", "energy_above_hull_meV_per_atom": 4}, "notes_on_the_results": {"notes": ["By their coarse meshes of k-points, the list's energies can be several meV off.", "The polarisation is averaged over about 0.1 eV, and is negative since it favours the minority spin.", "This is the lowest state found from five collinear starts. The list's distances and energies, per Mn, are from rougher runs with fewer k-points, on the structure relaxed from parallel spins. With the two compared states relaxed and with the full k-points, the best other state lies 37 meV per Mn higher. The list leaves out further states, from +39 up."]}}